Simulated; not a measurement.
{"formula": "Mg2Ni2Sn", "space_group": "C2/c", "property": "Mössbauer parameters", "of": {"nucleus": "119Sn"}, "method": {"name": "r²SCAN", "program": "dft", "known_error": "In our tests its isomer shifts missed 27 measured ones by 0.12 mm/s on average, and its splittings were typically a quarter off, and too large for tin(II)."}, "notes": ["The parameters are for atoms at rest. Velocities are for the γ ray of 23.87 keV. The splitting has the sign of eQVzz, for the excited level's tabulated quadrupole moment Q of −132 mb (Stone, IAEA, INDC(NDS)-0833, 2021).", "The isomer shift is against CaSnO₃ or SnO₂, from the density at the nucleus by a straight line that is fitted to the measured shifts of 27 sites. How well it ranks similar crystals hasn't been tested.", "Spin–orbit coupling is left out, which can move the gradients at and beside Sn. In our tests it moved some heavy elements' by next to nothing, and Bi's in Bi₂Se₃ by over half."], "structure": {"cell": {"a": 9.143, "b": 5.072, "c": 7.385, "beta": 104.09}, "sites": [["Mg", "8f", 0.1566, 0.1479, 0.152], ["Ni", "8f", 0.135, 0.3532, 0.4958], ["Sn", "4e", 0, 0.6702, 0.25]], "relaxed_in": "r²SCAN", "starting_structure": "a calculated one from the Alexandria database"}, "values": {"sites": {"Sn": {"isomer_shift_mm_per_s": 1.77, "quadrupole_splitting_mm_per_s": 1.21, "Vzz_1e21_V_per_m2": -14.6, "asymmetry": 0.16, "Vzz_axis": "at 19° to its shortest bond (to Ni)"}}}, "ground_state": {"method": "r²SCAN", "program": "dft", "energy_above_hull_meV_per_atom": 59, "magnetic_order": "none"}, "notes_on_the_results": {"notes": ["By Löwdin's projections, Sn's valence shell holds 1.62 s and 3.71 p electrons, of which the p orbital along the axis of Vzz holds 1.26 electrons, and the two across it 1.23 each on average. These counts move charge from anions to cations, so they compare only between sites with like neighbours, and to about 0.03 electron. In our tests an imbalance of under 0.2 electron followed the gradient poorly. In a few test crystals an s electron was worth about +3.6 mm/s of shift, and a p electron −0.4.", "The remaining notes are on the crystal's structure and ground state.", "Another structure of this formula, one from Alexandria in space group Immm, lies 6 meV per atom below the crystal."]}, "run_times": {"this_property": ["r²SCAN single point with electric field gradients, 2 runs (10 atoms): 16 s (1,183 k-points) and 29 s (2,304 k-points) on 16 vCPUs (AMD EPYC).", "r²SCAN single point (10 atoms, 576 k-points): 19 s on 16 vCPUs (AMD EPYC).", "Together these used 17 vCPU-minutes."]}}